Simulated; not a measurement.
{"formula": "ThSe", "space_group": "Pm-3m", "property": "plasma frequency and Fermi velocity", "method": {"name": "r²SCAN", "program": "The DFT code and BoltzTraP2 26.3.1", "known_error": "In our tests on 28 metals, its plasma frequencies missed the measured ones by 13% in the median and were mostly too high, most of all in the magnets Fe and FeSn, at 1.7 and 2.6 times the measured."}, "notes": ["BoltzTraP2 interpolated the bands from 168 irreducible k-points. The sums over the Fermi surface are at 300 K, without spin–orbit coupling. The plasma frequency is Drude's, unscreened. All electrons are taken to have one mean free path λ, which isn't calculated. Correlations that make electrons heavier are left out.", "The remaining notes are on the crystal's structure and ground state.", "A real form can lie above another if it is made at high pressure or temperature. DFT can also misrank two forms, as r²SCAN puts rutile above anatase, and hcp Co above bcc."], "values": {"plasma_frequency_eV": 4.93, "rms_fermi_velocity_1e5_m_per_s": 7.54, "resistivity_times_mean_free_path_1e-16_ohm_m2": 15.7}, "structure": {"cell": {"a": 3.664}, "sites": [["Th", "1a", 0, 0, 0], ["Se", "1b", 0.5, 0.5, 0.5]], "relaxed_in": "r²SCAN", "starting_structure": "a calculated one from the Materials Project"}, "ground_state": {"method": "r²SCAN", "program": "dft", "energy_above_hull_meV_per_atom": 172, "magnetic_order": "none"}, "notes_on_the_results": {"notes": ["On their own k-mesh, these sums have 0.40 states per eV and atom at the Fermi level.", "The remaining notes are on the crystal's structure and ground state.", "The crystal lies 172 meV per atom above another structure of this formula, one from our own calculations in space group P4/nmm."]}, "run_times": {"this_property": ["r²SCAN single point with band energies, 3 runs (2 atoms, 864 k-points): from 6 s (bands at 168 k-points) to 10 s (bands at 320 k-points) on 4 vCPUs (Intel Xeon), summing to 23 s.", "BoltzTraP2, band interpolation and Boltzmann transport, 2 runs (2 atoms, 3 bands): 10 s (70 irreducible k-points) and 10 s (168 irreducible k-points) on 4 vCPUs (AMD EPYC).", "Together these used 2.9 vCPU-minutes."]}}